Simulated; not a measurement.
{"formula": "YZn3N3", "space_group": "P6_3/mmc", "property": "point defect", "of": {"defect": "Cr on Zn's site", "site_is_one_of": [["Zn", "2c", "1/3", "2/3", 0.25], ["Zn", "4f", "1/3", "2/3", 0.6329]]}, "method": {"name": "HSE06 supercell at one k-point, with the atoms held where r²SCAN left them after a search in PBEsol, and corrected for its size", "program": "VASP 6.6.1, with our DFT code for the band gap and the permittivities, and pydefect 0.10.1 for the correction", "known_error": "Twelve levels of V to Ni in five semiconductors, none an oxide or halide, lay 0.2 eV too near the valence band on average and up to 0.75."}, "notes": ["Charges from +4 to −2 were calculated, in a supercell of 126 atoms whose images lie 10.2 Å apart. There, at one mean-value k-point, away from Γ, VASP relaxed 41 defect structures with PBEsol, and then, with r²SCAN, the best at each charge that the defect held. A relaxation stops, often at its first step in the second functional, once it is predicted to gain under 4 meV more in the first or 8 meV in the second, and that gain is counted. One that runs out of steps may have up to 50 meV left. The size correction (after Kumagai and Oba) uses a static permittivity of 21 to 22 by axis.", "Only the nearest neighbours are listed, so longer bonds may be left out."], "values": {"host_band_gap_eV": 1.84, "stable_charges": [2, 1, 0], "transition_levels": [{"charges": "+2/+1", "above_valence_band_eV": 0.64, "below_conduction_band_eV": 1.21}, {"charges": "+1/0", "above_valence_band_eV": 1.08, "below_conduction_band_eV": 0.76}]}, "structure": {"cell": {"a": 3.4, "c": 17.219}, "sites": [["Y", "2a", 0, 0, 0], ["Zn", "2c", "1/3", "2/3", 0.25], ["Zn", "4f", "1/3", "2/3", 0.6329], ["N", "2d", "1/3", "2/3", 0.75], ["N", "4f", "1/3", "2/3", 0.0802]], "relaxed_in": "r²SCAN", "starting_structure": "a guess, made by putting other elements into a structure that a learned potential had relaxed, and scaling its cell"}, "ground_state": {"method": "r²SCAN", "program": "our DFT code", "energy_above_hull_meV_per_atom": 0, "magnetic_order": "none"}, "notes_on_the_results": {"notes": ["VASP then ran HSE06 on eight of the defect's structures and on the perfect cell, with the atoms held. Those are the states that were stable in r²SCAN or might become so, with any other spin that lay lowest in PBEsol but that neither of the two could hold, and the hybrid hasn't tested any other charge. The valence-band top is the perfect cell's highest level, moved by r²SCAN's step from its k-point to the true top, and the gap of 1.8 eV is HSE06's by our DFT code.", "As the Fermi level rises through the gap, the defect's charge goes from +2 to +1, then 0. (+2/+1) lies 0.64 eV above the valence-band top and 1.21 eV below the conduction-band bottom. (+1/0) lies 1.08 eV above the valence-band top and 0.76 eV below the conduction-band bottom. No negative state was found to be stable in the gap (though the crossing (0/−1) lies only 0.11 eV inside the conduction band).", "Counting from the valence-band top, the study from r²SCAN's energies, in the same gap, has (+4/+3) at 0.15 eV; (+3/+2) at 0.19 eV; (+2/+1) at 0.95 eV; (+1/0) at 1.39 eV.", "At a charge of +2, with two unpaired electrons and 90% of the atoms' spin on one Cr, it has 4 N at 1.87 to 1.94 Å, where Zn had 4 N at 2.02 to 2.16 Å. At a charge of +1, with three unpaired electrons and 91% of the atoms' spin on one Cr, it has 4 N at 1.97 to 2.05 Å, where Zn had 4 N at 2.02 to 2.16 Å. At a charge of 0, with four unpaired electrons and 91% of the atoms' spin on one Cr, it has 3 N at 2.01 to 2.09 Å, where Zn had 4 N at 2.02 to 2.16 Å (of which 1 N is now 2.45 Å away).", "In HSE06 some of the charge is in a band at a charge of −2, so that state is left out.", "It didn't settle on every site, so a lower one may have been missed. Where Cr has a partly filled d or f shell, its levels are less sure, since its structures and spins come from semilocal functionals, and a hybrid too can misplace such a shell.", "The remaining notes are on the crystal's structure and ground state.", "At its size, the gap in r²SCAN is typically 20 to 40% too narrow, by our tests, and can be under half the real one."]}, "run_times": {"this_property": ["Our DFT code, r²SCAN single point (14 atoms, 98 k-points): 8 s on 4 vCPUs (AMD EPYC).", "Our DFT code, HSE06 single point (14 atoms, 128 k-points): 29 s on 16 vCPUs (AMD EPYC).", "Our DFT code, r²SCAN single point with band energies (14 atoms, 162 k-points, bands at 4 k-points): 10 s on 4 vCPUs (AMD EPYC).", "Our DFT code, r²SCAN DFPT Γ-point phonons, permittivity and Born charges with their ground state (14 atoms, 162 k-points, 507-point k-mesh for the density and further k-points of its own for the field's response): 88 s on 16 vCPUs (AMD EPYC).", "pydefect, finite-size charge corrections, 49 runs: 2 to 5 s each on 4 vCPUs, summing to 2.1 min.", "Its runs, timed or not, include those on the perfect crystal, and the semilocal search for the defect's structures."]}}